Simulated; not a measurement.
{"formula": "Ba2Mg12Al5", "space_group": "R-3m", "property": "vacancy", "of": {"defect": "Ba vacancy", "charge": 0}, "method": {"name": "r²SCAN supercell, relaxed in a fixed cell", "program": "dft", "known_error": "In 25 pure metals the vacancy's energy was 0.3 eV from the measured one on average and up to 1.1 eV off; no alloy or metallic compound was checked, and of magnetic compounds only two oxides, whose O vacancies were 0.3 and 0.9 eV too high."}, "notes": ["It is in a supercell of 57 atoms that repeats every 10.3 Å.", "Its cell was run without spin, so no moment was looked for.", "In the compound the chemical potential of Ba is at most its element's, and wherever it is lower, the vacancy costs less by as much."], "values": {"formation_energy_with_its_atom_put_in_its_element_eV": 2.81, "the_same_with_no_atom_moved_eV": 2.95, "element_as": "bcc Ba (space group Im-3m)", "change_of_net_moment_muB": null}, "structure": {"cell": {"a": 10.287, "c": 14.918}, "sites": [["Ba", "6c", 0, 0, 0.327], ["Mg", "18f", 0.2904, 0, 0], ["Mg", "18h", 0.1634, 0.8366, 0.1788], ["Al", "6c", 0, 0, 0.0911], ["Al", "9d", 0.5, 0, 0.5]], "relaxed_in": "r²SCAN", "starting_structure": "a calculated one from the Alexandria database"}, "ground_state": {"method": "r²SCAN", "program": "dft", "energy_above_hull_meV_per_atom": 35, "magnetic_order": "none"}, "notes_on_the_results": {"notes": ["Relaxing moves the nearest atoms: 4 Al by 0.11 Å outwards on average; 15 Mg by between 0.21 Å inwards and 0.07 Å outwards.", "A learned potential (PET-OMat) gave DFT its first guess, and found no other low minimum by pushing the atoms around this vacancy."]}, "run_times": {"this_property": ["The learned potential PET-OMat, relaxations of a supercell with a vacancy (56 atoms, 1 defect position): 26 s on 16 vCPUs (AMD EPYC).", "r²SCAN relaxation in a fixed cell, 2 runs (18 k-points, 4 steps): 19 s (56 atoms) and 26 s (57 atoms) on 16 vCPUs (AMD EPYC).", "r²SCAN single point, 3 runs: from 9 s (19 atoms, 432 k-points) to 36 s (56 atoms, 144 k-points) on 16 vCPUs (AMD EPYC), summing to 62 s.", "r²SCAN single point (19 atoms, 54 k-points): 11 s on 4 vCPUs (AMD EPYC).", "Together these used 36 vCPU-minutes.", "Its runs, timed or not, include those on the perfect crystal, but not any shared ones behind its element's energy."]}}